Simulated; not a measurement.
{"formula": "Y2Zn5Sn", "space_group": "Cmcm", "property": "optical response and colour of a metal", "method": {"name": "r²SCAN", "program": "dft", "known_error": "In our tests on 21 metals, its reflectance near 633 nm missed the measured one by 4 percentage points in the median, but by 19 to 28 in copper, TiN and AuAl₂, and in an earlier test by 38 in VN."}, "notes": ["The spectrum is that of independent particles, without local fields or spin–orbit coupling. The free electrons' damping isn't calculated, but taken as 0.1 eV. The transitions between bands are smeared by 0.1 eV, and their lifetimes, which would smooth peaks and dips, are left out.", "A reflectance is a flat surface's at normal incidence, and the colour is that of its mirror reflection in daylight. They and ε are means over polarisations. The film is free-standing and has that mean ε, and the sunlight is AM1.5G. The sphere is far smaller than the wavelength, and a value for a range is a mean over photon energy. The dip is the lowest clear local minimum from 390 to 750 nm, and its place is only rough.", "The lowest plasmon is taken as the first energy at which ε₁ rises through zero with an ε₂ under 2, or under 5 if that zero is sharp. The strongest peak of energy loss can lie far higher. Over 8 eV ε₁ often grazes zero, so the plasmon can be many eV wide, and another zero could have counted. Its energy hasn't been tested against measurement."], "structure": {"cell": {"a": 4.305, "b": 16.138, "c": 8.939}, "sites": [["Y", "4a", 0, 0, 0], ["Y", "4c", 0, 0.2023, 0.25], ["Zn", "4c", 0, 0.3902, 0.25], ["Zn", "8f", 0, 0.1868, 0.6089], ["Zn", "8f", 0, 0.3435, 0.5183], ["Sn", "4c", 0, 0.5521, 0.25]], "relaxed_in": "r²SCAN", "starting_structure": "a calculated one from the Alexandria database"}, "values": {"unscreened_plasma_energy_of_free_electrons_eV": 3.23, "least_unscreened_plasma_energy_over_polarisations_eV": 1.91, "polarisation_of_plasmon_and_onset": "along a", "lowest_plasmon_eV": 13.42, "interband_onset_eV": null, "reflectance_percent": {"450 nm": 50, "550 nm": 50, "633 nm": 56, "650 nm": 56}, "permittivity_at_633_nm": {"ε1": -3.2, "ε2": 22}, "dip_in_reflectance": {"wavelength_nm": 520, "reflectance_percent": 49}, "interband_ε2": {"0.5 eV": 51, "0.75 eV": 46, "1 eV": 32, "1.25 eV": 34, "1.5 eV": 26, "2 eV": 20, "3 eV": 17, "5 eV": 7.9}, "plasmonic_quality_−ε1/ε2_at_633_nm": 0.15, "colour_CIELAB": {"L*": 77, "a*": 4, "b*": 1, "C*": 4}, "sunlight_absorbed_by_an_opaque_piece_percent": 43, "daylight_through_a_10_nm_film_percent": 26, "width_of_hyperbolic_range_eV": 0.0, "absorption_of_a_small_sphere_in_water_um2_per_um3": {"400 to 700 nm": 14, "700 to 1350 nm": 5.0}, "mean_interband_ε2_from_800_to_2500_nm": 38}, "ground_state": {"method": "r²SCAN", "program": "dft", "energy_above_hull_meV_per_atom": 0, "magnetic_order": "none"}, "notes_on_the_results": {"notes": ["The free electrons' plasma energy is 3.23 eV (4.5 along a, 1.9 along b and 2.7 along c). The plasmon is given for light polarised along a, where the crystal conducts best. That polarisation's ε₁ first rises through zero at 1.67 eV, but with an ε₂ of 17 that is too damped to count as a plasmon. The lowest zero that is sharp, or has little loss, is the plasmon at 13.42 eV.", "Up to 8 eV, the mean ε₂ of the transitions between bands has a local peak of 57 at 0.6 eV. For light polarised along a, the ε₂ of the transitions between bands is already over 1 at 0.3 eV, the lowest energy that is looked at, so no onset is given. A clear window, in which it stays under 1 just above the plasmon, is looked for only where the plasmon lies under 5 eV.", "At 633 nm, by axis, ε is 2.1 + 15i along a, −9.6 + 33i along b and −2.2 + 18i along c. Depending on the polarisation, it reflects 47% along a, 67% along b and 54% along c, a contrast of 20 points.", "The absorption of a small sphere of it in water has no strong, clear peak between 0.5 and 5 eV, but rises to 65 μm² per μm³ by 5 eV. The sphere's plasmon needs ε₁ near −3.5 and a small ε₂.", "From 0.3 eV, the lowest energy that is looked at, to 2.99 eV, ε₁ is negative for one polarisation and positive for another. But to count as hyperbolic it has to be larger in size than ε₂ in both, and no such range is 0.05 eV wide. Within that stretch it comes nearest at 0.47 eV, where ε is −58 + 47i along a, 41 + 52i along b and 30 + 77i along c."]}, "run_times": {"this_property": ["r²SCAN single point with independent-particle optics (16 atoms, 240 k-points, 60-point k-mesh for the optics, 208 bands, k·p interpolation between the k-points): 61 s on 16 vCPUs (AMD EPYC)."]}}